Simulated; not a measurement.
{"formula": "SrP2", "space_group": "P2_1/c", "property": "point defect", "of": {"defect": "Ge on P's site", "site": ["P", "4e", 0.4309, 0.6017, 0.2831]}, "method": {"name": "DD-RSH-CAM supercell at one k-point, with the atoms held where r²SCAN left them after a search in PBEsol, and corrected for its size", "program": "VASP 6.6.1, with our DFT code for the band gap and the permittivities, and pydefect 0.10.1 for the correction", "known_error": "Four deep acceptors' levels were 0.4 to 1.2 eV deeper than measured."}, "notes": ["Charges from +1 to −1 were calculated, in a supercell of 54 atoms whose images lie 9.9 Å apart. There, at one mean-value k-point, away from Γ, VASP relaxed nine defect structures with PBEsol, and then, with r²SCAN, the best at each charge that the defect held. A relaxation stops, often at its first step in the second functional, once it is predicted to gain under 4 meV more in the first or 8 meV in the second, and that gain is counted. One that runs out of steps may have up to 50 meV left. The size correction (after Kumagai and Oba) uses a static permittivity of 13.2 to 17.2 by axis. Of three sites it is on the one that is lowest at a charge of −1, by 0.08 and 0.13 eV in PBEsol. Its other charges were started only there, and on another site its levels may differ.", "VASP then ran DD-RSH-CAM on four of the defect's structures and on the perfect cell, with the atoms held. Those are the states that were stable in r²SCAN or might become so, and the hybrid hasn't tested any other charge. The valence-band top is the perfect cell's highest level, moved by r²SCAN's step from its k-point to the true top, and the gap of 1.5 eV is DD-RSH-CAM's by our DFT code. DD-RSH-CAM's share of exact exchange falls from 100% at short range to 12% at long range, which is the inverse of the crystal's electronic permittivity, and is half way between at 0.4 Å.", "Only the nearest neighbours are listed, so longer bonds may be left out."], "structure": {"cell": {"a": 6.152, "b": 11.947, "c": 7.499, "beta": 126.8}, "sites": [["Sr", "2a", 0, 0, 0], ["Sr", "4e", 0.2907, 0.1667, 0.6869], ["P", "4e", 0.1609, 0.6932, 0.3326], ["P", "4e", 0.2912, 0.6319, 0.9345], ["P", "4e", 0.4309, 0.6017, 0.2831]], "relaxed_in": "r²SCAN", "starting_structure": "a calculated one from the Materials Project"}, "values": {"host_band_gap_eV": 1.52, "stable_charges": [1, 0, -1], "transition_levels": [{"charges": "+1/0", "above_valence_band_eV": 0.26, "below_conduction_band_eV": 1.26}, {"charges": "0/-1", "above_valence_band_eV": 0.75, "below_conduction_band_eV": 0.77}]}, "ground_state": {"method": "r²SCAN", "program": "our DFT code", "energy_above_hull_meV_per_atom": 0, "magnetic_order": "none"}, "notes_on_the_results": {"notes": ["As the Fermi level rises through the gap, the defect's charge goes from +1 to 0, then −1. (+1/0) lies 0.26 eV above the valence-band top and 1.26 eV below the conduction-band bottom. (0/−1) lies 0.75 eV above the valence-band top and 0.77 eV below the conduction-band bottom.", "Counting from the valence-band top, the study from r²SCAN's energies, in HSE06's gap of 1.5 eV, has (+1/0) at 0.29 eV; (0/−1) at 0.75 eV. That puts (+1/0) 1.16 eV and (0/−1) 0.70 eV below HSE06's conduction-band bottom.", "At a charge of −1, it has 2 P at 2.35 to 2.43 Å, where P had 2 P at 2.20 to 2.24 Å. At a charge of 0, with one unpaired electron and 47% of the atoms' spin on one Ge, it has 2 P at 2.35 Å, where P had 2 P at 2.20 to 2.24 Å. At a charge of +1, it has 2 P at 2.30 Å, where P had 2 P at 2.20 to 2.24 Å, and lies 0.3 Å off the site.", "The remaining notes are on the crystal's structure and ground state.", "At its size, the gap in r²SCAN is typically 20 to 40% too narrow, by our tests, and can be under half the real one."]}, "run_times": {"this_property": ["Our DFT code, r²SCAN DFPT permittivity and Born charges with their ground state (18 atoms, 60 k-points, further k-points of its own for the field's response): 93 s on 16 vCPUs (AMD EPYC).", "Our DFT code, RPA@r²SCAN dielectric matrix at one q-point with its ground state (18 atoms, 3 k-points, 1,841 empty bands, 150 eV screening cutoff): 64 s on 16 vCPUs (AMD EPYC).", "Our DFT code, DD-RSH-CAM single point (18 atoms, 40 k-points): 1.9 min on 32 vCPUs (AMD EPYC).", "Our DFT code, DD-RSH-CAM's screened stand-in single point with band energies (18 atoms, 40 k-points, bands at 5 k-points): 2.5 min on 32 vCPUs (AMD EPYC).", "Our DFT code, r²SCAN single point (18 atoms, 20 k-points): 11 s on 4 vCPUs (AMD EPYC).", "Our DFT code, HSE06 single point with band energies (18 atoms, 40 k-points, bands at 5 k-points): 1.8 min on 32 vCPUs (AMD EPYC).", "Our DFT code, r²SCAN single point with band energies (18 atoms, 48 k-points, bands at 4 k-points): 16 s on 4 vCPUs (AMD EPYC).", "Our DFT code, r²SCAN DFPT Γ-point phonons, permittivity and Born charges with their ground state (18 atoms, 60 k-points, further k-points of its own for the field's response): 1.9 min on 16 vCPUs (AMD EPYC).", "pydefect, finite-size charge corrections, 20 runs: 2 to 6 s each on 4 vCPUs, summing to 58 s.", "Its runs, timed or not, include those on the perfect crystal, and the semilocal search for the defect's structures."]}}